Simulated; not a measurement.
{"step": "SiHF* → SiH* + F*", "face": "C49-TiSi₂(021)", "about": "Part of a network of reactions for the thermal atomic layer deposition of TiSi2 on itself. The slab was cut from the crystal at rev-vdW-DF2's lattice (a = 3.537, b = 13.585, c = 3.572 Å), and is 8.6 Å thick, with its lowest 56% of atoms held and Si outermost. In rev-vdW-DF2 it had the lowest surface energy, by only 0.1%, of 34 endings of 9 low-index faces that aren't polar, each in its smallest cell, at chemical potentials midway between those of the film's equilibria with its two neighbouring solids. In rev-vdW-DF2's tests of this slab with Cl, CO and an adatom, a finer k-mesh than the energies' moved an energy of adsorption by up to 0.010 eV (0.7%), a wider cell (where the site was the same) by 0.01 eV (0.8%), and more held layers by 0.04 eV (3.3%), where the percentages are of those energies' mean size. By rev-vdW-DF2's static energies this ending would take up more Si even at the film's Si-poor limit, so a lone fragment here binds to a face that would probably be partly covered. The solid TiSi2 of a cycle's reactions is the usual form, against which this one's static energy is -0.015 eV an atom in rev-vdW-DF2. The film is taken to be this form of the crystal, though it may grow in another, or be amorphous.", "method": "Plane-wave PAW DFT in our DFT code. rev-vdW-DF2 made the structures and vibrations, from starts that learned potentials proposed, and r²SCAN+rVV10, optB88-vdW and RPBE are single points on those structures. optB88-vdW is close kin to rev-vdW-DF2, so their agreement shows little, and RPBE has no dispersion, so it binds large fragments too weakly. A star marks what is adsorbed. Each fragment is alone in its cell on a clean face, where a film that grows is crowded and rough. Energies are electronic, with no zero-point energy unless they say so. The slab is Ti30Si60, with its lowest 50 atoms held, in a cell of 1.36 nm² by 25 Å, with a dipole correction. Its k-mesh is 2×2 shifted for structures and 3×3 for energies, which are extrapolated from a Gaussian smearing of 0.2 eV. Each energy had a search for lower electronic states. rev-vdW-DF2's also tested for a magnet, and the other methods have spin only where it found one. Wavenumbers are with the slab held still, so by the reduced mass the stretch of a bond to one of its atoms is too low, by up to about half where that atom is much the lighter. Reactants and products are each at their lowest found, and apart, from runs that aren't among those timed here. Atoms count as bonded within 1.22 times the sum of their covalent radii plus 0.1 Å, and hollows of different stacking aren't told apart.", "search": "The learned potential PET-MAD began 18 scans and 40 guesses with the bonds half made, and refined the lowest, which it also tried at 24 other places. Another learned potential climbed from 32 copies of the lowest tops. DFT tried 3 of the lowest paths, and a lower one may exist. Moves between sites and conformers are taken to be faster than the step. One calculator jumped between all these structures, which is the likely cause of any warning on its trajectory's energy.", "known_errors": ["Against 15 barriers of small molecules on Ru, Rh, Ir and NiAl, derived from measurements (three are those of functionals that match molecular beams, one of them RPBE), the mean absolute error was 0.41 eV (46% of the mean size) in rev-vdW-DF2, 0.50 (55%) in r²SCAN+rVV10, 0.35 (39%) in optB88-vdW and 0.16 (18%) in RPBE. On average rev-vdW-DF2 put the 7 from the gas 0.56 eV (77%) too low, the 5 splittings on the surface 0.29 eV (31%) too low and the 3 recombinations 0.28 eV (22%) too high. In rev-vdW-DF2, 29 differences between them of over 0.2 eV (0.87 on average) were 58% off, and 86% had the right sign. So rev-vdW-DF2 missed our pass mark (0.2 eV and 25%, with differences under 50% off and 85% right in sign). RPBE met it. Trends between faces are barely tested. No measured case had a halogen, a precursor or a large ligand, or was on Mo or a silicide.", "A random 162 steps were searched again on PET-MAD alone, about three times as hard and from another seed. In rev-vdW-DF2 its top was over 0.1 eV lower (about 14% of a typical barrier) in 24, and that much higher in 11. Only 10 of the lower ones were converged saddles that lead to the products, and those were at most 0.5 eV lower.", "As a test of the program alone, VASP made r²SCAN+rVV10 single points on the same structures for 1099 steps of smaller fragments without spin. Its barriers differed from our DFT code's by a mean 0.004 eV (0.6% of their mean size), and by at most 0.03."], "outcome": "The top is a saddle that was converged on DFT's forces, with a negative curvature along its mode. DFT relaxations from its two sides gave the structures before and after it. Those could stop at 0.05 eV/Å, so either may be a shelf and no true minimum.", "top_above_the_reactants_eV": {"rev-vdW-DF2": 0.57, "r²SCAN+rVV10": 0.72, "optB88-vdW": 0.61, "RPBE": 0.66, "range": "0.15 eV, 23% of their mean size (0.15 eV without RPBE)"}, "reaction_energy_eV": {"rev-vdW-DF2": -0.27, "r²SCAN+rVV10": -0.29, "optB88-vdW": -0.19, "RPBE": -0.12, "range": "0.17 eV, 78% of their mean size (0.10 eV without RPBE)", "signs": "agree"}, "rates": {"about": "By transition-state theory, at kT/h over the highest in free energy of the top and the two sides, with no tunnelling, diffusion or count of equivalent paths. Where two fragments meet, a constant is per site, and is to be multiplied by both coverages. The adsorbate's atoms vibrate harmonically on a rigid slab, with imaginary modes and those under 50 cm⁻¹ raised to that, which understates the entropy of what is loosely bound.", "°C": [200, 300, 400], "forward": {"rev-vdW-DF2_zero_point_change_to_the_top_eV": -0.04, "rev-vdW-DF2_prefactor_over_the_top_at_300_°C_per_s": "3.3e+12", "log10_rate_constant_per_s": {"rev-vdW-DF2": [6.8, 7.9, 8.6], "r²SCAN+rVV10": [5.2, 6.5, 7.5], "optB88-vdW": [6.5, 7.6, 8.3], "RPBE": [5.9, 7.1, 7.9], "range": [1.6, 1.4, 1.1], "range_without_RPBE": [1.6, 1.4, 1.1]}}, "backward": {"rev-vdW-DF2_zero_point_change_to_the_top_eV": -0.01, "rev-vdW-DF2_prefactor_over_the_top_at_300_°C_per_s": "6.0e+12", "log10_rate_constant_per_s": {"rev-vdW-DF2": [3.9, 5.5, 6.6], "r²SCAN+rVV10": [2.2, 4.0, 5.3], "optB88-vdW": [4.5, 5.9, 7.0], "RPBE": [4.5, 6.0, 7.0], "range": [2.3, 2.0, 1.7], "range_without_RPBE": [2.3, 1.9, 1.7]}}}, "in_rev-vdW-DF2": {"apart": {"SiHF*": "Si to 2 Si", "F*": "F to 1 Si and 1 Ti", "SiH*": "Si to 4 Si and 2 Ti"}, "along_the_path": {"before": {"eV_against_the_top_on_the_structures_mesh": -0.49, "parting_F1–Si2_Å": 1.63, "bonded": "Si to 2 Si and 1 Ti"}, "top": {"eV_against_the_top_on_the_structures_mesh": 0.0, "parting_F1–Si2_Å": 2.02, "bonded": "F to 1 Si; Si to 2 Si and 1 Ti"}, "after": {"eV_against_the_top_on_the_structures_mesh": -0.48, "parting_F1–Si2_Å": 3.5, "bonded": "F to 1 Si; Si to 2 Si and 2 Ti"}}, "at_the_top": {"bonds_to_the_slab_Å": {"F1–Si(s)": [1.85], "Si2–Si(s)": [2.37, 2.58], "Si2–Ti(s)": [2.49]}, "own_bonds_Å": {"F1–Si2": 2.02, "Si2–H3": 1.49}, "bader_charge_e": -0.59, "bader_charges_e": {"F1": -0.89, "Si2": 0.89, "H3": -0.59}, "work_function_eV": {"clean": 4.95, "with_it": 4.92}, "d_band_centre_of_the_bonded_atoms_when_clean_eV": 1.01, "largest_move_of_a_slab_atom_Å": 0.16, "wavenumbers_cm-1": "194i 127 142 216 297 368 446 664 2158", "structure_Å": "F1 0.00 0.00 1.70; Si2 1.90 -0.25 1.05; H3 2.43 -0.12 2.43; Si(s) -0.87 -0.14 0.08; Ti(s) 1.42 0.00 -1.38; Si(s) 4.04 0.25 -0.29; Si(s) 1.64 -2.43 0.14"}}, "run_times": ["a search for a fragment's poses with the learned potential PET-MAD (93 atoms): 222 s on 16 vCPUs (Intel Xeon).", "a search for a step's saddles with the learned potential PET-MAD (93 atoms): 1,499 s on 16 vCPUs (AMD EPYC).", "rev-vdW-DF2 search for a saddle and its ends in our DFT code, with the learned potential PET-MAD choosing the steps (93 atoms): 634 s on 16 vCPUs (AMD EPYC).", "rev-vdW-DF2 relaxation of a slab in our DFT code (90 atoms): 52 s on 16 vCPUs (Intel Xeon).", "rev-vdW-DF2 single point on a slab in our DFT code, with a search for lower electronic states, 3 runs (90 to 93 atoms): 31 to 527 s each on 16 vCPUs (AMD EPYC, Intel Xeon).", "r²SCAN+rVV10 single point on a slab in our DFT code, with a search for lower electronic states, 2 runs (90 to 93 atoms): 119 to 548 s each on 16 vCPUs (AMD EPYC, Intel Xeon).", "optB88-vdW single point on a slab in our DFT code, with a search for lower electronic states, 2 runs (90 to 93 atoms): 33 to 58 s each on 16 vCPUs (AMD EPYC).", "RPBE single point on a slab in our DFT code, with a search for lower electronic states, 2 runs (90 to 93 atoms): 44 to 68 s each on 16 vCPUs (AMD EPYC).", "searches for saddles and their ends with a learned potential, and not DFT (93 atoms): 22 s on one shared H100.", "rev-vdW-DF2 force constants of an adsorbate by finite differences in our DFT code (93 atoms): 429 s on 16 vCPUs (Intel Xeon)."]}